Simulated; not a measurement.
{"material": "amorphous Al₁O₁.₀₉N₀.₂₇ on SiGe", "family": "amorphous insulators on silicon, germanium and other cubic channels", "design": {"channel": "SiGe", "host": "Al", "guest": null, "share": 0.2, "nitrogen": 0.2}, "what": "one periodic stack of amorphous Al₁O₁.₀₉N₀.₂₇ and SiGe(001), with two interfaces", "formula": "Al64Ge44N20O82Si44", "method": "A stack is periodic, with two abrupt interfaces on SiGe(001), and has no native oxide, interlayer, hydrogen or fixed charge. The insulator has just enough extra anions to take the electrons of the faces' cut bonds. The channel is an unstrained, ordered cell of eight atoms, and not a random alloy. The insulator was melted and quenched between the faces by the learned potential PET-MAD, with every mass set to 25 u, under restraints that keep the channel whole, its back bonds free of anions, the anions apart and the film unpolarised. Then r²SCAN relaxed it for up to about eight steps at one k-point, with the channel's inner planes held, and lined up the two sides by the potentials at their atoms. The insulator's edges are medians over 6 cells of the glass alone, which PET-MAD quenched and r²SCAN relaxed. They are from PBE0 with 1/ε∞ of exact exchange, in one snapshot of PET-MAD's zero-point and 300 K vibrations. The channel's edges are HSE06's at r²SCAN's lattice, with the valence edge raised as spin–orbit coupling raises r²SCAN's. The code is our DFT code, but for the channel's lattice and spin–orbit shift and the glass's ε∞, which are VASP's.", "check_against_measurements": {"summary": "This method failed its check, against internal photoemission from one group on 12 channels and photoemission from seven groups on silicon. Between channels, a change in the insulator's conduction edge over the channel's valence edge was 0.68 eV off (root mean square), where 0.5 was allowed and predicting no change gives 0.70. A change of insulator was 0.69 eV off for electrons, against 0.64, and 0.87 for holes, against 0.92. Without silica, both were about twice as far off as predicting no change. Against internal photoemission, the conduction edges of insulators other than silica lay 0.5 eV too low on silicon, on average, and 0.5 eV too high on germanium. Barriers for holes were 0.7 eV too high on average, and Al₂O₃'s and HfO₂'s on silicon 0.9 to 2.3 eV too high. Nine of the alloy channels weren't compared, SiGe among them. The channel's gap, which the barrier for electrons subtracts, is unchecked, as are the density, the permittivity and the bonds.", "properties": {}}, "caveats": ["The potential feels no long-range field, and it sets where the ions near the interface end up, and so the interface's dipole. Melting eight pairs again in r²SCAN moved their mean barriers by up to 0.7 eV, and the standard errors leave that out.", "A stack has a gap if r²SCAN gives it over 0.3 eV at its one k-point. The others are averaged in, and the mean is unsound if they are the majority.", "By our own rule, a cell is partly crystallised if its cations' strongest Bragg peak is over half a perfect crystal's. Glassy ones have 0.15 to 0.4 of it, and some lie between.", "The hybrid's gaps of these glasses can miss those of real films by about 2 eV either way. Silica's is 9.9 eV against a measured 8.9 (Afanas'ev and Stesmans, 2000)."], "this_stack": {"electron_barrier_ev": 1.298, "hole_barrier_ev": 3.735, "r2scan_gap_at_one_k_point_ev": 0.913}, "mean_of_all_stacks": {"electron_barrier_ev": 2.068, "hole_barrier_ev": 2.974, "percent_with_a_gap": 70.0}, "partly_crystallised": false, "strongest_bragg_peak_of_the_cations": 0.222, "mean_atom_of_the_channel_faces": {"bonds_to_insulator_anions": 1.938, "bonds_to_insulator_cations": 0.188, "bonds_along_the_face": 0.0, "share_with_under_four_bonds": 0.125}, "largest_force_left_ev_angstrom": 0.149, "quench_ps": 13.8, "structure_from_learned_potential": {"lattice_angstrom": [[11.106, 0.0, 0.0], [0.0, 11.106, 0.0], [0.0, 0.0, 32.186]], "sites_fractional": [["Si", 0.9906, 0.9705, 0.4235], ["Ge", 0.2629, 0.2909, 0.4331], ["Si", 0.9885, 0.4663, 0.4376], ["Ge", 0.2678, 0.7656, 0.423], ["Si", 0.4794, 0.9944, 0.4323], ["Ge", 0.7958, 0.2445, 0.4445], ["Si", 0.4596, 0.4847, 0.4406], ["Ge", 0.7706, 0.7805, 0.4415], ["Si", 0.1149, 0.3773, 0.3873], ["Ge", 0.3775, 0.1366, 0.3898], ["Si", 0.1208, 0.8667, 0.3809], ["Ge", 0.3894, 0.6187, 0.3866], ["Si", 0.6121, 0.3643, 0.4001], ["Ge", 0.8779, 0.1171, 0.3876], ["Si", 0.6181, 0.8741, 0.3924], ["Ge", 0.8743, 0.6199, 0.3978], ["Si", 0.0007, 0.2465, 0.3452], ["Ge", 0.2478, 0.0066, 0.3453], ["Si", 0.9946, 0.7351, 0.3457], ["Ge", 0.2463, 0.5017, 0.3455], ["Si", 0.5084, 0.2516, 0.3472], ["Ge", 0.7397, 0.9984, 0.3465], ["Si", 0.5085, 0.7495, 0.3453], ["Ge", 0.7394, 0.4965, 0.3524], ["Si", 0.1223, 0.125, 0.3019], ["Ge", 0.3778, 0.375, 0.3019], ["Si", 0.1223, 0.625, 0.3019], ["Ge", 0.3778, 0.875, 0.3019], ["Si", 0.6223, 0.125, 0.3019], ["Ge", 0.8778, 0.375, 0.3019], ["Si", 0.6223, 0.625, 0.3019], ["Ge", 0.8778, 0.875, 0.3019], ["Si", 0.0027, 0.0, 0.2588], ["Ge", 0.2472, 0.25, 0.2588], ["Si", 0.0027, 0.5, 0.2588], ["Ge", 0.2472, 0.75, 0.2588], ["Si", 0.5027, 0.0, 0.2588], ["Ge", 0.7472, 0.25, 0.2588], ["Si", 0.5027, 0.5, 0.2588], ["Ge", 0.7472, 0.75, 0.2588], ["Si", 0.1223, 0.375, 0.2157], ["Ge", 0.3778, 0.125, 0.2157], ["Si", 0.1223, 0.875, 0.2157], ["Ge", 0.3778, 0.625, 0.2157], ["Si", 0.6223, 0.375, 0.2157], ["Ge", 0.8778, 0.125, 0.2157], ["Si", 0.6223, 0.875, 0.2157], ["Ge", 0.8778, 0.625, 0.2157], ["Si", 0.0027, 0.25, 0.1725], ["Ge", 0.2472, 0.0, 0.1725], ["Si", 0.0027, 0.75, 0.1725], ["Ge", 0.2472, 0.5, 0.1725], ["Si", 0.5027, 0.25, 0.1725], ["Ge", 0.7472, 0.0, 0.1725], ["Si", 0.5027, 0.75, 0.1725], ["Ge", 0.7472, 0.5, 0.1725], ["Si", 0.1223, 0.125, 0.1294], ["Ge", 0.3778, 0.375, 0.1294], ["Si", 0.1223, 0.625, 0.1294], ["Ge", 0.3778, 0.875, 0.1294], ["Si", 0.6223, 0.125, 0.1294], ["Ge", 0.8778, 0.375, 0.1294], ["Si", 0.6223, 0.625, 0.1294], ["Ge", 0.8778, 0.875, 0.1294], ["Si", 0.009, 0.9994, 0.0859], ["Ge", 0.2507, 0.2466, 0.0837], ["Si", 0.0078, 0.4971, 0.0877], ["Ge", 0.2541, 0.7495, 0.0833], ["Si", 0.497, 0.0059, 0.0852], ["Ge", 0.7491, 0.2519, 0.0858], ["Si", 0.5068, 0.4994, 0.0856], ["Ge", 0.7398, 0.7543, 0.0863], ["Si", 0.1277, 0.3779, 0.0424], ["Ge", 0.3872, 0.1339, 0.0366], ["Si", 0.1311, 0.8837, 0.0401], ["Ge", 0.399, 0.6274, 0.0399], ["Si", 0.6289, 0.3805, 0.0408], ["Ge", 0.8905, 0.1323, 0.045], ["Si", 0.6111, 0.8776, 0.0425], ["Ge", 0.8865, 0.634, 0.0498], ["Si", 0.9946, 0.2694, 0.9991], ["Ge", 0.2676, 0.9982, 0.9914], ["Si", 0.0153, 0.7379, 0.0051], ["Ge", 0.2421, 0.5222, 0.0003], ["Si", 0.5382, 0.243, 0.9944], ["Ge", 0.7364, 0.0218, 0.0085], ["Si", 0.5324, 0.7414, 0.9912], ["Ge", 0.787, 0.4984, 0.0016], ["O", 0.1653, 0.6539, 0.7003], ["O", 0.2364, 0.2921, 0.8096], ["Al", 0.9102, 0.8903, 0.6978], ["Al", 0.4345, 0.1692, 0.5681], ["O", 0.0748, 0.504, 0.4779], ["Al", 0.0489, 0.4147, 0.5848], ["O", 0.4133, 0.5339, 0.7016], ["Al", 0.721, 0.0379, 0.6976], ["O", 0.5696, 0.4403, 0.873], ["Al", 0.6948, 0.8044, 0.764], ["Al", 0.9599, 0.6918, 0.6134], ["O", 0.0098, 0.1981, 0.7608], ["O", 0.6623, 0.7131, 0.9701], ["Al", 0.1975, 0.7012, 0.8523], ["N", 0.3258, 0.4267, 0.4652], ["Al", 0.3441, 0.666, 0.922], ["O", 0.0215, 0.397, 0.8126], ["N", 0.7133, 0.4194, 0.6095], ["O", 0.0836, 0.0438, 0.4511], ["O", 0.4663, 0.8137, 0.5176], ["O", 0.0623, 0.5622, 0.6062], ["Al", 0.4166, 0.8256, 0.7396], ["O", 0.4099, 0.4224, 0.5508], ["O", 0.7196, 0.6812, 0.7328], ["Al", 0.3278, 0.3745, 0.7772], ["O", 0.7685, 0.9031, 0.7234], ["N", 0.2017, 0.9515, 0.529], ["O", 0.9819, 0.2003, 0.8547], ["O", 0.914, 0.931, 0.5445], ["Al", 0.5308, 0.2994, 0.8981], ["Al", 0.1832, 0.9032, 0.9059], ["O", 0.6558, 0.3247, 0.5313], ["O", 0.4366, 0.6511, 0.8751], ["O", 0.3952, 0.0729, 0.8477], ["O", 0.5549, 0.0944, 0.7085], ["Al", 0.7426, 0.1273, 0.7925], ["Al", 0.131, 0.5077, 0.8094], ["N", 0.9167, 0.3466, 0.4618], ["O", 0.2458, 0.8553, 0.8446], ["O", 0.3785, 0.6863, 0.7613], ["Al", 0.5101, 0.5911, 0.7763], ["O", 0.8317, 0.6804, 0.5802], ["O", 0.8849, 0.0303, 0.6702], ["Al", 0.0135, 0.3312, 0.51], ["O", 0.2595, 0.5995, 0.547], ["O", 0.0469, 0.475, 0.9142], ["Al", 0.1916, 0.6628, 0.5917], ["O", 0.4322, 0.4766, 0.8029], ["Al", 0.0723, 0.9276, 0.5652], ["Al", 0.5552, 0.363, 0.6261], ["N", 0.6293, 0.1649, 0.8871], ["N", 0.2928, 0.9802, 0.9396], ["O", 0.6875, 0.8705, 0.5722], ["O", 0.9354, 0.6086, 0.7508], ["O", 0.8157, 0.3947, 0.8809], ["Al", 0.9328, 0.1503, 0.6309], ["O", 0.6889, 0.6492, 0.8818], ["O", 0.2799, 0.1994, 0.568], ["Al", 0.7642, 0.384, 0.6638], ["Al", 0.0791, 0.2202, 0.8094], ["O", 0.869, 0.2624, 0.6717], ["Al", 0.7109, 0.501, 0.8593], ["Al", 0.823, 0.213, 0.8654], ["Al", 0.5769, 0.6849, 0.5068], ["O", 0.919, 0.3941, 0.5521], ["O", 0.5584, 0.0635, 0.4664], ["Al", 0.6872, 0.5929, 0.5965], ["O", 0.4347, 0.7513, 0.9546], ["N", 0.0431, 0.9873, 0.9098], ["O", 0.3581, 0.964, 0.7661], ["O", 0.4659, 0.493, 0.6252], ["Al", 0.2864, 0.9847, 0.8171], ["N", 0.1082, 0.6259, 0.9907], ["Al", 0.869, 0.3882, 0.8018], ["Al", 0.555, 0.0534, 0.8528], ["O", 0.0542, 0.05, 0.6034], ["Al", 0.5412, 0.9088, 0.5528], ["Al", 0.919, 0.9113, 0.9323], ["O", 0.3634, 0.0031, 0.6522], ["O", 0.001, 0.8256, 0.7392], ["O", 0.8288, 0.8243, 0.8965], ["Al", 0.1997, 0.4122, 0.8994], ["Al", 0.8953, 0.2407, 0.7281], ["Al", 0.4084, 0.5687, 0.5773], ["Al", 0.3084, 0.3182, 0.5221], ["N", 0.7236, 0.76, 0.4952], ["O", 0.6075, 0.4934, 0.7481], ["O", 0.5872, 0.0903, 0.7982], ["Al", 0.1464, 0.0831, 0.4976], ["O", 0.2258, 0.2203, 0.483], ["Al", 0.5985, 0.1644, 0.5074], ["Al", 0.6302, 0.8493, 0.6237], ["O", 0.86, 0.1874, 0.9184], ["N", 0.2431, 0.7155, 0.4751], ["N", 0.9143, 0.7405, 0.6667], ["Al", 0.0173, 0.6818, 0.7096], ["Al", 0.721, 0.1235, 0.9335], ["O", 0.3865, 0.3221, 0.8736], ["Al", 0.7657, 0.7, 0.9287], ["Al", 0.5042, 0.0369, 0.756], ["Al", 0.0386, 0.1546, 0.907], ["O", 0.777, 0.2647, 0.8155], ["O", 0.5589, 0.8829, 0.7535], ["O", 0.149, 0.3791, 0.5417], ["O", 0.4854, 0.8736, 0.6022], ["Al", 0.7764, 0.8912, 0.85], ["O", 0.9314, 0.7809, 0.965], ["O", 0.422, 0.7828, 0.6866], ["N", 0.0295, 0.1668, 0.5281], ["N", 0.1882, 0.7334, 0.9085], ["O", 0.0496, 0.2774, 0.6137], ["O", 0.7774, 0.5175, 0.8089], ["O", 0.4984, 0.2101, 0.6185], ["Al", 0.3701, 0.8498, 0.6387], ["O", 0.642, 0.9891, 0.6503], ["O", 0.4511, 0.2324, 0.5166], ["N", 0.5711, 0.5982, 0.5566], ["O", 0.5904, 0.7003, 0.8041], ["O", 0.2198, 0.4884, 0.7626], ["O", 0.8947, 0.8866, 0.4486], ["O", 0.0766, 0.6711, 0.8151], ["O", 0.5475, 0.0647, 0.5512], ["N", 0.5448, 0.5462, 0.4774], ["Al", 0.8998, 0.426, 0.9255], ["N", 0.6353, 0.6906, 0.643], ["Al", 0.3082, 0.8485, 0.5012], ["O", 0.1774, 0.2535, 0.8933], ["Al", 0.4098, 0.485, 0.857], ["O", 0.7888, 0.9847, 0.9547], ["Al", 0.4997, 0.0783, 0.6561], ["O", 0.4138, 0.3064, 0.7398], ["O", 0.7682, 0.1471, 0.4982], ["Al", 0.568, 0.7309, 0.8574], ["O", 0.6087, 0.347, 0.6784], ["Al", 0.2817, 0.5932, 0.7276], ["Al", 0.8042, 0.8072, 0.5422], ["N", 0.2357, 0.5258, 0.8548], ["N", 0.2738, 0.5156, 0.9414], ["O", 0.8931, 0.3711, 0.9796], ["O", 0.8429, 0.3796, 0.7475], ["O", 0.8298, 0.1739, 0.5845], ["O", 0.503, 0.3112, 0.9518], ["N", 0.3345, 0.6886, 0.6187], ["Al", 0.7797, 0.3266, 0.5675], ["Al", 0.4558, 0.631, 0.6574], ["O", 0.178, 0.0928, 0.8266], ["O", 0.0787, 0.7822, 0.5905], ["O", 0.8184, 0.8069, 0.804], ["O", 0.7752, 0.136, 0.7391], ["Al", 0.8811, 0.095, 0.5365], ["Al", 0.2846, 0.2026, 0.8544], ["Al", 0.1242, 0.1778, 0.5778], ["Al", 0.5533, 0.4513, 0.5253], ["Al", 0.9553, 0.7353, 0.7844], ["Al", 0.7755, 0.5295, 0.7467], ["O", 0.3637, 0.9088, 0.4498], ["O", 0.609, 0.8912, 0.8578], ["O", 0.7966, 0.0415, 0.8356], ["O", 0.7984, 0.5191, 0.6872], ["Al", 0.1219, 0.6052, 0.9355], ["O", 0.8179, 0.5533, 0.9461], ["Al", 0.76, 0.6713, 0.6799], ["N", 0.6459, 0.1408, 0.9835], ["Al", 0.5121, 0.4054, 0.7169], ["Al", 0.2214, 0.5614, 0.4925], ["O", 0.0603, 0.2103, 0.9606]]}, "structure_after_r2scan": {"lattice_angstrom": [[11.106, 0.0, 0.0], [0.0, 11.106, 0.0], [0.0, 0.0, 32.186]], "sites_fractional": [["Si", 0.9876, 0.9707, 0.422], ["Ge", 0.2597, 0.2907, 0.4322], ["Si", 0.985, 0.4639, 0.4366], ["Ge", 0.2643, 0.7635, 0.4214], ["Si", 0.4747, 0.9928, 0.4311], ["Ge", 0.7887, 0.2467, 0.4428], ["Si", 0.4572, 0.4836, 0.4393], ["Ge", 0.7671, 0.7827, 0.44], ["Si", 0.1116, 0.3756, 0.3868], ["Ge", 0.3736, 0.1372, 0.3895], ["Si", 0.1186, 0.8655, 0.3804], ["Ge", 0.3881, 0.6187, 0.3856], ["Si", 0.6073, 0.3633, 0.3994], ["Ge", 0.8746, 0.1193, 0.3874], ["Si", 0.616, 0.8744, 0.3918], ["Ge", 0.873, 0.6216, 0.3984], ["Si", 0.9987, 0.2457, 0.3444], ["Ge", 0.2466, 0.0049, 0.3449], ["Si", 0.9933, 0.7346, 0.345], ["Ge", 0.2445, 0.4997, 0.3449], ["Si", 0.506, 0.2495, 0.3463], ["Ge", 0.7392, 0.9978, 0.3458], ["Si", 0.5077, 0.7495, 0.3446], ["Ge", 0.7404, 0.4955, 0.352], ["Si", 0.1223, 0.125, 0.3019], ["Ge", 0.3778, 0.375, 0.3019], ["Si", 0.1223, 0.625, 0.3019], ["Ge", 0.3778, 0.875, 0.3019], ["Si", 0.6223, 0.125, 0.3019], ["Ge", 0.8778, 0.375, 0.3019], ["Si", 0.6223, 0.625, 0.3019], ["Ge", 0.8778, 0.875, 0.3019], ["Si", 0.0027, 0.0, 0.2588], ["Ge", 0.2472, 0.25, 0.2588], ["Si", 0.0027, 0.5, 0.2588], ["Ge", 0.2472, 0.75, 0.2588], ["Si", 0.5027, 0.0, 0.2588], ["Ge", 0.7472, 0.25, 0.2588], ["Si", 0.5027, 0.5, 0.2588], ["Ge", 0.7472, 0.75, 0.2588], ["Si", 0.1223, 0.375, 0.2157], ["Ge", 0.3778, 0.125, 0.2157], ["Si", 0.1223, 0.875, 0.2157], ["Ge", 0.3778, 0.625, 0.2157], ["Si", 0.6223, 0.375, 0.2157], ["Ge", 0.8778, 0.125, 0.2157], ["Si", 0.6223, 0.875, 0.2157], ["Ge", 0.8778, 0.625, 0.2157], ["Si", 0.0027, 0.25, 0.1725], ["Ge", 0.2472, 0.0, 0.1725], ["Si", 0.0027, 0.75, 0.1725], ["Ge", 0.2472, 0.5, 0.1725], ["Si", 0.5027, 0.25, 0.1725], ["Ge", 0.7472, 0.0, 0.1725], ["Si", 0.5027, 0.75, 0.1725], ["Ge", 0.7472, 0.5, 0.1725], ["Si", 0.1223, 0.125, 0.1294], ["Ge", 0.3778, 0.375, 0.1294], ["Si", 0.1223, 0.625, 0.1294], ["Ge", 0.3778, 0.875, 0.1294], ["Si", 0.6223, 0.125, 0.1294], ["Ge", 0.8778, 0.375, 0.1294], ["Si", 0.6223, 0.625, 0.1294], ["Ge", 0.8778, 0.875, 0.1294], ["Si", 0.0076, 0.0001, 0.086], ["Ge", 0.2499, 0.2468, 0.0844], ["Si", 0.0053, 0.4984, 0.0872], ["Ge", 0.2537, 0.7496, 0.0835], ["Si", 0.4964, 0.0069, 0.0842], ["Ge", 0.7491, 0.2515, 0.0855], ["Si", 0.5058, 0.4995, 0.0856], ["Ge", 0.7365, 0.7558, 0.0864], ["Si", 0.1267, 0.3752, 0.0426], ["Ge", 0.3836, 0.1368, 0.0357], ["Si", 0.1299, 0.8835, 0.0406], ["Ge", 0.3947, 0.6248, 0.0394], ["Si", 0.6277, 0.3809, 0.0405], ["Ge", 0.8885, 0.13, 0.0437], ["Si", 0.6095, 0.8771, 0.0407], ["Ge", 0.882, 0.6373, 0.0495], ["Si", 0.9933, 0.2686, 0.9992], ["Ge", 0.2635, 0.997, 0.9916], ["Si", 0.0137, 0.7396, 0.0058], ["Ge", 0.2347, 0.5208, 0.0002], ["Si", 0.5339, 0.2469, 0.994], ["Ge", 0.7331, 0.0235, 0.0067], ["Si", 0.523, 0.7407, 0.9907], ["Ge", 0.7876, 0.4971, 0.0026], ["O", 0.1577, 0.6521, 0.6983], ["O", 0.2279, 0.2877, 0.808], ["Al", 0.9033, 0.888, 0.6965], ["Al", 0.429, 0.1642, 0.5672], ["O", 0.073, 0.4944, 0.4777], ["Al", 0.0428, 0.4128, 0.5841], ["O", 0.404, 0.5305, 0.6997], ["Al", 0.7136, 0.0357, 0.6966], ["O", 0.5644, 0.4411, 0.87], ["Al", 0.6888, 0.8021, 0.7623], ["Al", 0.9545, 0.6907, 0.6119], ["O", 0.9975, 0.1924, 0.7624], ["O", 0.6506, 0.7117, 0.968], ["Al", 0.188, 0.6961, 0.8519], ["N", 0.3234, 0.426, 0.4634], ["Al", 0.3325, 0.6601, 0.9221], ["O", 0.0136, 0.3909, 0.8116], ["N", 0.7081, 0.4179, 0.6082], ["O", 0.0824, 0.043, 0.4495], ["O", 0.4612, 0.8115, 0.516], ["O", 0.0572, 0.5609, 0.6051], ["Al", 0.4088, 0.8232, 0.7387], ["O", 0.4051, 0.4213, 0.5494], ["O", 0.7095, 0.678, 0.7313], ["Al", 0.3175, 0.3707, 0.7751], ["O", 0.7608, 0.8992, 0.7215], ["N", 0.1963, 0.9499, 0.5274], ["O", 0.9692, 0.2001, 0.8595], ["O", 0.9091, 0.9298, 0.5433], ["Al", 0.528, 0.3008, 0.8958], ["Al", 0.1765, 0.8967, 0.906], ["O", 0.6505, 0.3228, 0.5303], ["O", 0.4245, 0.6467, 0.8749], ["O", 0.3903, 0.0703, 0.8462], ["O", 0.5467, 0.0896, 0.7077], ["Al", 0.7398, 0.1206, 0.7923], ["Al", 0.1224, 0.5029, 0.8081], ["N", 0.9105, 0.3464, 0.4606], ["O", 0.2382, 0.8509, 0.8445], ["O", 0.3695, 0.6828, 0.7594], ["Al", 0.5003, 0.5867, 0.7747], ["O", 0.8268, 0.6782, 0.5786], ["O", 0.8794, 0.0274, 0.6688], ["Al", 0.0106, 0.3324, 0.5083], ["O", 0.2541, 0.597, 0.5458], ["O", 0.033, 0.4678, 0.9152], ["Al", 0.1866, 0.6612, 0.5905], ["O", 0.4208, 0.4734, 0.801], ["Al", 0.0678, 0.9263, 0.5638], ["Al", 0.5496, 0.3612, 0.6243], ["N", 0.6298, 0.167, 0.8846], ["N", 0.2845, 0.978, 0.9393], ["O", 0.6826, 0.8673, 0.5708], ["O", 0.9282, 0.6045, 0.7486], ["O", 0.8155, 0.4097, 0.8738], ["Al", 0.927, 0.148, 0.6297], ["O", 0.6787, 0.6501, 0.8794], ["O", 0.2747, 0.1949, 0.5673], ["Al", 0.7576, 0.3807, 0.6627], ["Al", 0.0676, 0.2179, 0.8107], ["O", 0.8617, 0.2588, 0.6708], ["Al", 0.7019, 0.5071, 0.8548], ["Al", 0.8114, 0.238, 0.8675], ["Al", 0.5731, 0.6833, 0.5053], ["O", 0.9142, 0.3933, 0.5508], ["O", 0.5525, 0.0604, 0.466], ["Al", 0.6814, 0.5909, 0.5951], ["O", 0.422, 0.7464, 0.9548], ["N", 0.038, 0.9839, 0.9082], ["O", 0.3499, 0.961, 0.7657], ["O", 0.4613, 0.4916, 0.6239], ["Al", 0.2779, 0.9815, 0.8172], ["N", 0.1028, 0.6248, 0.991], ["Al", 0.8605, 0.3874, 0.8003], ["Al", 0.5526, 0.0515, 0.8513], ["O", 0.0483, 0.0489, 0.6016], ["Al", 0.5369, 0.9061, 0.5512], ["Al", 0.9128, 0.9096, 0.9313], ["O", 0.3574, 0.0006, 0.6504], ["O", 0.9932, 0.8216, 0.7378], ["O", 0.8207, 0.8177, 0.8972], ["Al", 0.1849, 0.4122, 0.899], ["Al", 0.8873, 0.2362, 0.7277], ["Al", 0.4034, 0.5677, 0.5759], ["Al", 0.3039, 0.3154, 0.5219], ["N", 0.7189, 0.7597, 0.4937], ["O", 0.5974, 0.4894, 0.7461], ["O", 0.5812, 0.0908, 0.7971], ["Al", 0.1424, 0.0825, 0.4962], ["O", 0.2237, 0.2194, 0.4822], ["Al", 0.5936, 0.1622, 0.5064], ["Al", 0.625, 0.8486, 0.6222], ["O", 0.8274, 0.2449, 0.9235], ["N", 0.2383, 0.7129, 0.4735], ["N", 0.9067, 0.7385, 0.6651], ["Al", 0.0096, 0.6788, 0.7079], ["Al", 0.7122, 0.1377, 0.9339], ["O", 0.386, 0.3179, 0.8705], ["Al", 0.7528, 0.6908, 0.9273], ["Al", 0.4971, 0.0345, 0.7558], ["Al", 0.0534, 0.1487, 0.9054], ["O", 0.775, 0.2595, 0.8145], ["O", 0.5515, 0.88, 0.7534], ["O", 0.145, 0.3739, 0.5422], ["O", 0.4803, 0.872, 0.6005], ["Al", 0.7671, 0.8793, 0.8492], ["O", 0.9312, 0.7846, 0.9658], ["O", 0.4159, 0.7813, 0.6855], ["N", 0.0247, 0.1663, 0.5264], ["N", 0.1769, 0.7273, 0.9081], ["O", 0.0425, 0.2755, 0.6129], ["O", 0.7676, 0.5173, 0.8044], ["O", 0.4926, 0.2079, 0.6173], ["Al", 0.365, 0.8475, 0.637], ["O", 0.636, 0.9888, 0.6489], ["O", 0.4459, 0.2296, 0.516], ["N", 0.5659, 0.5968, 0.5552], ["O", 0.578, 0.6935, 0.8038], ["O", 0.2099, 0.4854, 0.761], ["O", 0.8901, 0.8894, 0.4475], ["O", 0.0687, 0.6665, 0.8138], ["O", 0.5436, 0.0621, 0.5501], ["N", 0.5417, 0.5445, 0.4764], ["Al", 0.8836, 0.4061, 0.9256], ["N", 0.6283, 0.6892, 0.6413], ["Al", 0.3021, 0.8466, 0.4996], ["O", 0.1785, 0.2516, 0.8922], ["Al", 0.3999, 0.4815, 0.8553], ["O", 0.7924, 0.0023, 0.9511], ["Al", 0.4928, 0.0765, 0.6552], ["O", 0.4035, 0.3038, 0.7377], ["O", 0.7633, 0.1458, 0.4968], ["Al", 0.5536, 0.7288, 0.8564], ["O", 0.6016, 0.3441, 0.6767], ["Al", 0.273, 0.5902, 0.7258], ["Al", 0.7994, 0.8059, 0.5407], ["N", 0.2252, 0.5206, 0.8538], ["N", 0.2614, 0.5116, 0.9408], ["O", 0.8972, 0.3786, 0.9841], ["O", 0.8347, 0.3763, 0.7459], ["O", 0.825, 0.1728, 0.5829], ["O", 0.5036, 0.3113, 0.9499], ["N", 0.3302, 0.6873, 0.6169], ["Al", 0.775, 0.325, 0.5661], ["Al", 0.4492, 0.6293, 0.6562], ["O", 0.1693, 0.0909, 0.8282], ["O", 0.074, 0.7811, 0.5893], ["O", 0.8094, 0.7947, 0.8028], ["O", 0.7673, 0.1321, 0.7383], ["Al", 0.8763, 0.0941, 0.5349], ["Al", 0.2832, 0.2014, 0.8524], ["Al", 0.1181, 0.178, 0.5765], ["Al", 0.5485, 0.4495, 0.524], ["Al", 0.9475, 0.7295, 0.7828], ["Al", 0.7656, 0.5261, 0.7447], ["O", 0.3591, 0.9065, 0.4481], ["O", 0.5986, 0.8869, 0.8572], ["O", 0.7881, 0.0237, 0.8315], ["O", 0.7895, 0.5172, 0.6855], ["Al", 0.1072, 0.6006, 0.9359], ["O", 0.8018, 0.542, 0.9456], ["Al", 0.7521, 0.6698, 0.6786], ["N", 0.6365, 0.1393, 0.9836], ["Al", 0.503, 0.4012, 0.7149], ["Al", 0.2194, 0.5589, 0.4908], ["O", 0.0464, 0.2114, 0.9576]]}, "definitions": "The barrier for holes is the channel's valence edge less the insulator's, and that for electrons is the insulator's conduction edge less the channel's. By our own rule, the glass's valence edge passes over one filled level for every 20 anions, which in oxides usually puts it 0.2 to 0.7 eV under the highest, and with nitrogen can put it further. Its conduction edge passes over up to as many empty levels that are spread over fewer than ten atoms.", "run_times": ["r²SCAN and HSE06 on the channel's crystal in our DFT code (8 atoms): 40 s on 16 vCPUs (AMD EPYC).", "melt, quench and vibrations of the glass with PET-MAD, 6 runs (130 atoms): 1,934 to 3,005 s each on 4 vCPUs (AMD EPYC).", "r²SCAN relaxation of the glass in our DFT code, 6 runs (130 atoms): 76 to 394 s each on 16 vCPUs (AMD EPYC, Intel Xeon).", "levels of the glass in our DFT code, once with HSE06 and twice with dielectric-dependent PBE0, 6 runs (130 atoms): 138 to 437 s each on 16 vCPUs (AMD EPYC, Intel Xeon).", "melt and quench of the insulator on the channel with PET-MAD, 10 runs (254 atoms): 890 to 4,679 s each on 16 vCPUs (AMD EPYC, Intel Xeon).", "r²SCAN relaxation of the stack in our DFT code, 10 runs (254 atoms): 188 to 488 s each on 16 vCPUs (Intel Xeon)."]}